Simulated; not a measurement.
{"formula": "(N2H5)4(P4O12)", "space_group": "P-1", "property": "orbital make-up of the electronic states", "method": {"name": "r²SCAN+rVV10, with Löwdin's projections of the states", "program": "our DFT code", "known_error": "In our tests on 61 crystals, our DFT code and VASP agreed within 0.05 eV on a centre and 1 point on a share nine times in ten, but another choice of orbitals often changes a share by 10 to 60% of itself, and typically moves a centre by 0.1 eV, or by 0.3 for an early metal's d and 0.7 for a metal's p."}, "notes": ["Our DFT code projects the states on free atoms' orbitals, made orthogonal by Löwdin's method, and our own script averages over energy, so counts and shares are approximate.", "A shell's centre is the mean energy of the middle 80% of its filled states, over all its element's atoms, and its marks are the means around their 10% and 90% points. Its count includes its share of the bonds, so a formally empty shell has one too.", "Energies are from the valence-band top, and states are counted down to −12 eV. A shell may have gaps between its marks, so its centre is a mean and needn't be a level. Weight in a distant band can pull a mark far out, and the centre too.", "The shares of the highest filled and the lowest empty state are means over any states that are degenerate with them. Those within 0.3 eV can differ, since a flatter band nearby can outweigh that state.", "The remaining notes are on the crystal's structure and ground state.", "In a crystal of molecules, the gap in r²SCAN+rVV10 was typically 35 to 45% narrower than by G₀W₀ in our tests."], "caution": "Some of these results are doubtful; see the notes after them.", "values": {"filled_shells": {"P 3p": {"electrons_per_atom": 1.2, "centre_eV": -5.85, "lower_mark_eV": -10.2, "upper_mark_eV": -2.1}, "O 2p": {"electrons_per_atom": 5.0, "centre_eV": -3.08, "lower_mark_eV": -7.5, "upper_mark_eV": -1.0}, "N 2p": {"electrons_per_atom": 3.8, "centre_eV": -5.42, "lower_mark_eV": -8.3, "upper_mark_eV": -0.3}, "H 1s": {"electrons_per_atom": 0.4, "centre_eV": -6.54, "lower_mark_eV": -8.4, "upper_mark_eV": -3.5}}, "shares_within_0.3_eV_of_the_valence_band_top_percent": {"N 2p": 75, "O 2p": 14, "H 1s": 4, "the rest": 8}, "shares_within_0.3_eV_of_the_conduction_band_bottom_percent": {"H 1s": 36, "N 2p": 5, "O 2p": 3, "P 3p": 1, "the rest": 55}, "shares_of_the_highest_filled_state_percent": {"N 2p": 73, "O 2p": 16, "H 1s": 3, "the rest": 8}, "shares_of_the_lowest_empty_state_percent": {"H 1s": 38, "N 2p": 5, "O 2p": 3, "the rest": 55}}, "structure": {"cell": {"a": 7.277, "b": 7.59, "c": 8.393, "alpha": 68.24, "beta": 65.54, "gamma": 84.46}, "sites": [["P", "2i", 0.1686, 0.1272, 0.2357], ["P", "2i", 0.2166, 0.7741, 0.5146], ["O", "2i", 0.0243, 0.2383, 0.3693], ["O", "2i", 0.0435, 0.0103, 0.2045], ["O", "2i", 0.253, 0.6457, 0.4081], ["O", "2i", 0.2714, 0.9926, 0.3726], ["O", "2i", 0.3305, 0.2682, 0.0764], ["O", "2i", 0.3258, 0.7471, 0.6372], ["N", "2i", 0.1483, 0.6414, 0.1041], ["N", "2i", 0.2677, 0.2633, 0.5906], ["N", "2i", 0.2756, 0.8058, 0.9551], ["N", "2i", 0.2888, 0.2355, 0.7622], ["H", "2i", 0.1512, 0.1674, 0.6294], ["H", "2i", 0.17, 0.6311, 0.2202], ["H", "2i", 0.1612, 0.2858, 0.8398], ["H", "2i", 0.2121, 0.527, 0.0704], ["H", "2i", 0.2157, 0.927, 0.9773], ["H", "2i", 0.2396, 0.4026, 0.5243], ["H", "2i", 0.2778, 0.8092, 0.8295], ["H", "2i", 0.4027, 0.2334, 0.4988], ["H", "2i", 0.4094, 0.3214, 0.7276], ["H", "2i", 0.4236, 0.7978, 0.9445]], "relaxed_in": "r²SCAN+rVV10", "starting_structure": "a measured one from the Crystallography Open Database"}, "ground_state": {"method": "r²SCAN+rVV10", "program": "our DFT code", "energy_above_hull_meV_per_atom": 130, "magnetic_order": "none"}, "notes_on_the_results": {"notes": ["What a shell has below the lowest energy that is counted, as in the 2s bands of N, O and F, is left out, so its count can be short. That limit may run through a band here, so the marks and centres of P 3p may depend on it.", "The rest of the states lies in shells that aren't named, such as most elements' outer s, or in no orbital, as between the atoms. At the conduction-band bottom it is so large that the named shells are a poor description.", "The remaining notes are on the crystal's structure and ground state.", "Learned potentials relaxed some other structures of this formula and put them higher, and DFT didn't calculate them, so one may still be lower."]}, "run_times": {"this_property": ["Our DFT code, r²SCAN+rVV10 single point with density of states (44 atoms, 4×4×4 k-mesh, 576-point k-mesh for the density of states): 1.8 min on 16 vCPUs (AMD EPYC)."]}}